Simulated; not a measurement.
{"film": "amorphous In–Ga oxide (In:Ga = 1:5)", "defect": "a proton", "series": "Protons in whole cells of amorphous In–Ga–Zn oxides, from film to film", "method": "Plane-wave PAW DFT in our DFT code, at the one k-point (¼, ¼, ¼) and at the film's own fixed lattice. r²SCAN found the structures, with the middle of a smooth cutoff at 330 eV in the searches and then at 540 eV. HSE06, DD-PBE0 and HISS are single points at those structures, at 510 eV. DD-PBE0 has 1/ε∞ = 0.298 of exact exchange, by the film's calculated ε∞, and HISS is a double range-separated hybrid. An even number of electrons was relaxed without spin, and then tested for a lower magnetic state in r²SCAN, but not in the hybrids. \"HSE06, relaxed\" has each structure converged again in HSE06. The search alone was at the k-point (½, ½, ½). A site is named by the metals about its O in the perfect film. The proton was relaxed from three starts on every O, and from more on the lower ones, with no anneal of the film. The hydride was relaxed in holes throughout the cell, and again about the lowest. A minimum or a hop wasn't kept if its atoms that move over 0.5 Å are 20 or more, and form a chain across the cell, and so join their own images. A glass can relax for good when it's disturbed. So at low or limiting minima the defect was undone and the film relaxed, and any gain of over 0.05 eV was added back there, and at each minimum that is nearer to that film than to the first. That test can miss a gain, so a low site may still owe some of its depth to one. It can also find a gain that a form hadn't taken, which puts that form too high. H⁻ was also searched at a few single sites of the same cell, at (¼, ¼, ¼) and with its hops. The lowest of those forms count too where, after tests for a chain and for a gain, they lie clearly under the others in r²SCAN or in a hybrid's single point. At −1, H was also searched throughout the cell as a hydroxyl beside two electrons that metals trap, mostly by drawing two metals together as the O between them made way. That search was at (¼, ¼, ¼), and passed over any form whose undoing left the glass itself lower. Each such form has its own correction for images. It had no hops, so how fast it arises is unknown. Hops between those minima were then tried in rounds, the likeliest to carry the flow first, by nudged elastic bands or from guessed saddles, and each saddle was converged and relaxed down both sides. It gets the lesser of their gains, and lies no lower than either. A converged elastic band also joins its own ends, at its top, and a low one that failed to was run longer, with twice the images. A band can step over a narrow saddle or a gain, or pass through a minimum or a hop that spans the cell, and so may join its ends too low. The search paired only minima whose O lie within 3.5 Å in the perfect film, and tried at most two hops between two O. But the film can shift two O together, so a last stage also allowed pairs whose O lie further apart, and any hop that was guessed to be low. It tried those that were likely to lower the way across, in up to six rounds. The long-range barrier is the top of the lowest way that was found from a site to its own periodic image, over the cell's lowest site, without the zero-point energy. The diffusivity D is that of one defect in equilibrium on the whole periodic network, as the mean of three axes. The search aims at the lowest way in any direction, so D is often that of one channel, which repeats from cell to cell. Rates are from harmonic transition-state theory with quantum modes and no thermal expansion, times Skodje and Truhlar's tunnelling factor for a parabolic barrier. A prefactor is one saddle's rate divided by exp(−barrier/kT), so it includes the zero-point energy, which the barrier leaves out. Every method's rate has r²SCAN's prefactor, in which any other mode within 15 cm⁻¹ of zero counts as 15. The modes are the whole cell's, at the search's settings. A site's share of the time includes its vibrations' free energy, and a rate from the lowest site counts only for that site's share. Only the sites and saddles that matter most were converged at 540 eV, and have their own hybrids and modes. The rest keep the search's energies, moved as those moved on average, though a hybrid can reorder them by a few tenths of an eV. A linear fit of ours, of the hybrids' energies to interatomic distances, then picked any further minima of charge +1 that a hybrid might put under the lowest, and up to three of those were converged too. One was passed over if it lay in another relaxed film, or if its own or a neighbour's undoing showed a gain in r²SCAN, or by that fit one of over half its depth in a hybrid. No value is the fit's. It also picked saddles to converge, where their assumed heights made a hybrid's way across seem too low or too high. A step's free energy is never taken as lower than that of either end. Where unconverged minima more than halved D in that way, the weightiest were converged too. A missed hop would make D too low, and a missed deeper site too high. A real film also has rarer and deeper sites than one cell, and other defects that trap, so fewer defects should move more slowly there. A formation energy has the Fermi level at the same method's conduction edge, with the atoms at rest, counts O from ½O₂ and H from ½H₂, and has Kumagai and Oba's correction for a charge's images, as the mean over the cell's converged structures at that charge. The level is the Fermi level at which the lowest forms that were found at the two charges tie, wherever they lie in the cell. It's counted from that edge, so one in the gap is negative. D at the edge is for the Fermi level at the conduction edge, if the proton freely becomes the cell's lowest hydride or, where that was searched, its lowest hydroxyl beside two trapped electrons, which are assumed not to move. It counts H's own three modes in each. A hydride can in fact hop, which may raise it by several decades where the (+1/−1) level is in the gap, while a lower form at −1 would lower it. In, Ga and Zn count as bonded to O within 2.65, 2.35 and 2.5 Å, and to H within 2.45, 2.2 and 2.25. A bond to O is broken or made if it passes that by 0.15 Å on both sides.", "film's_making": "The film is modelled by 8 cubic, periodic and stoichiometric cells of 180 atoms, with no surface and no hydrogen of their own. A learned potential cooled each from a melt, at 10 K/ps from 1,900 to 700 K, at no pressure. r²SCAN relaxed the cells to zero pressure, though a cube keeps a shear stress of about 1 GPa, and aged them: it put a vacancy (neutral, and +2) or a proton at each O, or a hydride beside each metal atom, relaxed, undid that and relaxed again, and kept any form that was over 0.04 eV lower with no O–O or metal–metal bond. A wider search can still find lower ones. A sputtered or ALD film isn't made so, and its structure may differ.", "known_errors": "In six cells of different compositions, r²SCAN's search went on with more starts at every O and about 70% more hops, but within its limits on which minima it pairs. That moved the barrier by at most 0.04 eV (3%), and D at 300 °C by at most 0.4 of a decade. An anneal by a learned potential, of 32 ps at up to 900 K, then led to a deeper site in two, by 0.12 and 0.18 eV (9 and 15% of the barrier, and about a decade in D), or in all six, by up to 0.5, if changes that span the cell count. In 14 cells the lowest site and the two weightiest saddles were converged again in a cell eight times as large, in r²SCAN at the lower cutoff and with no new search. The heights of 27 saddles moved by 0.12 eV (root mean square; 9% of the mean barrier), and by up to 0.3, while 1 didn't converge. None of those cells was of lowered density. Some of a site's depth in a hybrid may be a gain of the film's that r²SCAN lacks. The remaining tests were of single hops in such films. At the full cutoff and with opposite finite differences, 12 hops' r²SCAN prefactors moved by 0.08 of a decade (root mean square; 20%), but the harmonic approximation itself wasn't tested. At the same structures, 31 r²SCAN barriers differed in VASP by 0.05 eV (root mean square; 6%). Against the RPA at the same structures, 36 barriers of defects with H were on average 12% lower in r²SCAN, and 7 to 8% in HSE06 and DD-PBE0, while HISS's scattered by 12%. For 24 of bare vacancies, the root mean square difference was 5% in HSE06 and DD-PBE0, 10% in r²SCAN and 14% in HISS.", "lab_check": "For H⁺ in crystalline In₂O₃, HSE06's diffusivity at 450 °C was 6 times the measured one, within our bar of 30 times, but its activation energy was 44% (0.21 eV) too high, which misses our bar of 25%. In amorphous InGaZnO₄, HSE06's diffusivity (a geometric mean of eight cells) was off from four measured ones by a factor of 12 (from the logarithms' root mean square), within the bar of 30, being about 12 times too low at 100 °C and 19 times too high at 400. Its activation energy was 54% (0.44 eV) over the slope through those four, which misses the bar of 25%, and the other methods' were 46 to 68% over. The search was widened after the first comparison, in which HSE06 had a factor of 14 and 61%. The four are from one study, by way of a later paper's figure, of films rich in H whose ratio we took to be 1:1:1, and don't lie on one line: deuterium's slope up to 200 °C is 0.89 eV, and H's from 300 °C is 1.29. In crystalline ZnO, where we set no bar as measured slopes disagree, HSE06's diffusivity at 300 °C was about 85 times two measured ones, which traps may lower. Models of films' anneals and transistors' drift that were built on like calculations have missed their tests against measurements.", "cell": {"name": "cell 2", "atoms": "In12 Ga60 O108", "side_Å": 12.98, "film's_density_g/cm³": 5.5, "defects_per_cm³": "5e+20"}, "search": "480 relaxations and 377 tried hops (17 of them in the last stage) gave 271 minima and 291 saddles that were kept. Of those, 5 sites and 16 tops were converged at 540 eV and kept, which in r²SCAN at 300 °C have 99% of the defect's time and 89% of the resistance. The main ones are given.", "lowest_sites": [{"site": "O 179 (Ga3)", "hydrogen": [{"nearest_O_Å": 1.026, "next_O_Å": 1.52, "between_those_O_Å": 2.54, "nearest_O's_metals": "Ga at 1.84 Å (4 O), Ga at 1.89 Å (5 O)", "Bader_charge_e": 0.65}], "film's_change": {"furthest_move": "Ga by 1.27 Å", "move_over_0.5_Å": "2 Ga and 3 O", "bonds_broken": "3 Ga–O", "bonds_made": "3 Ga–O"}, "over_the_lowest_eV": {"r²SCAN": 0.0, "HSE06": 0.0, "DD-PBE0": 0.0, "HISS": 0.0, "HSE06, relaxed": 0.0}, "share_of_the_defect's_time_in_r²SCAN": {"100 °C": "68%", "400 °C": "50%"}}, {"site": "O 119 (In2Ga)", "hydrogen": [{"nearest_O_Å": 1.077, "next_O_Å": 1.39, "between_those_O_Å": 2.46, "nearest_O's_metals": "Ga at 1.87 Å (4 O), In at 2.14 Å (6 O), In at 2.56 Å (6 O)", "Bader_charge_e": 0.65}], "film's_change": {"furthest_move": "Ga by 1.27 Å", "move_over_0.5_Å": "2 Ga and 2 O", "bonds_broken": "3 Ga–O", "bonds_made": "2 Ga–O"}, "over_the_lowest_eV": {"r²SCAN": 0.07, "HSE06": 0.06, "DD-PBE0": 0.06, "HISS": 0.05, "HSE06, relaxed": 0.07}, "share_of_the_defect's_time_in_r²SCAN": {"100 °C": "30%", "400 °C": "38%"}}], "lowest_way_across_in_r²SCAN": {"steps": 25, "sites": "O 179 (Ga3), O 98 (Ga3), O 77 (Ga3), O 75 (Ga3), O 127 (Ga3), O 112 (InGa2), O 178 (Ga3), O 158 (InGa2), O 137 (InGa2), O 119 (In2Ga), O 179 (Ga3)"}, "limiting_steps": [{"step": "the film rearranges about the defect", "top": "a saddle", "sites": ["Ga3"], "H_moves_Å": 0.11, "film's_change": {"furthest_move": "Ga by 1.47 Å", "move_over_0.5_Å": "3 Ga and 2 O", "bonds_broken": "1 In–O and 3 Ga–O", "bonds_made": "3 Ga–O"}, "hydrogen": [{"nearest_O_Å": 1.009, "next_O_Å": 1.45, "between_those_O_Å": 2.42, "nearest_O's_metals": "Ga at 1.83 Å (4 O), Ga at 1.88 Å (5 O)", "Bader_charge_e": 0.63}], "atoms_within_3.5_Å_of_the_moving_H_xyz": "H 0.00 0.00 0.00; O -0.89 0.44 0.16; O 1.41 -0.30 0.14; Ga -0.22 2.03 0.81; Ga -2.34 -0.62 -0.40; Ga 1.28 -1.25 1.69; O 0.70 0.25 -2.35; Ga 1.45 -1.32 -1.56; O -1.44 -2.37 -0.45; O 1.31 2.61 -0.11; Ga -0.98 0.82 -2.84; Ga 2.83 1.30 0.24; O -2.14 -0.48 -2.31; O -0.69 -0.48 3.20", "imaginary_wavenumber_cm⁻¹": 117, "over_the_lowest_site_eV": {"r²SCAN": 1.34, "HSE06": 1.35, "DD-PBE0": 1.36, "HISS": 1.38, "HSE06, relaxed": 1.36}, "prefactor_from_r²SCAN's_lowest_site_THz": {"100 °C": 12.0, "200 °C": 14.0, "300 °C": 15.0, "400 °C": 16.0}, "share_of_the_network's_resistance_in_r²SCAN": {"100 °C": "39%", "400 °C": "20%"}, "sets_the_barrier_in": ["r²SCAN"]}, {"step": "the proton turns on its O", "top": "a saddle", "sites": ["InGa2"], "H_moves_Å": 2.48, "film's_change": {"furthest_move": "O by 0.72 Å", "move_over_0.5_Å": "1 O"}, "hydrogen": [{"nearest_O_Å": 0.964, "next_O_Å": 2.43, "between_those_O_Å": 2.87, "nearest_O's_metals": "Ga at 1.89 Å (4 O), In at 2.15 Å (6 O)", "Bader_charge_e": 0.54}], "atoms_within_3.5_Å_of_the_moving_H_xyz": "H 0.00 0.00 0.00; O 0.07 0.70 0.66; Ga 1.73 0.27 1.47; Ga -1.57 0.67 -1.68; O -2.37 -0.36 -0.41; In -1.83 0.52 1.64; O -0.25 -0.29 -2.51; Ga 1.13 -1.36 -1.90; O -1.09 -2.44 1.08; O 2.76 0.95 0.18; O 1.79 -1.54 1.80; O 1.32 -2.61 -0.55; O -1.10 2.43 -1.40; Ga -2.22 -2.22 -0.35; O -0.57 -0.35 3.13; Ga 0.64 -2.92 1.33; O 2.62 -0.33 -2.23", "imaginary_wavenumber_cm⁻¹": 335, "over_the_lowest_site_eV": {"r²SCAN": 1.22, "HSE06": 1.17, "DD-PBE0": 1.13, "HISS": 1.09, "HSE06, relaxed": 1.18}, "prefactor_from_r²SCAN's_lowest_site_THz": {"100 °C": 1.5, "200 °C": 2.1, "300 °C": 2.6, "400 °C": 3.1}, "share_of_the_network's_resistance_in_r²SCAN": {"100 °C": "20%", "400 °C": "24%"}}, {"step": "the proton turns on its O", "top": "a saddle", "sites": ["Ga3"], "H_moves_Å": 1.28, "film's_change": {"furthest_move": "O by 0.41 Å"}, "hydrogen": [{"nearest_O_Å": 0.969, "next_O_Å": 2.1, "between_those_O_Å": 2.99, "nearest_O's_metals": "Ga at 1.86 Å (4 O), Ga at 2.04 Å (5 O)", "Bader_charge_e": 0.59}], "atoms_within_3.5_Å_of_the_moving_H_xyz": "H 0.00 0.00 0.00; O 0.55 0.61 0.51; O -1.85 -0.69 -0.71; Ga -1.49 -1.38 1.05; Ga 2.10 1.03 -0.43; O -0.29 -2.38 -0.21; Ga 0.36 0.65 2.55; O -0.32 -1.05 2.50; Ga -2.34 1.00 -1.08; Ga -0.98 -1.91 -1.96; O -1.02 1.43 -2.35; O -1.77 2.46 0.01; O 2.16 0.33 -2.18; O -2.75 0.16 1.58; In -0.22 3.10 -1.31; O 1.76 2.82 -0.62; O -0.82 2.07 2.65; O 3.39 0.43 0.66", "imaginary_wavenumber_cm⁻¹": 254, "over_the_lowest_site_eV": {"r²SCAN": 1.26, "HSE06": 1.24, "DD-PBE0": 1.21, "HISS": 1.17, "HSE06, relaxed": 1.26}, "prefactor_from_r²SCAN's_lowest_site_THz": {"100 °C": 1.3, "200 °C": 1.7, "300 °C": 2.1, "400 °C": 2.4}, "share_of_the_network's_resistance_in_r²SCAN": {"100 °C": "24%", "400 °C": "9%"}}, {"step": "the proton turns on its O", "top": "a saddle", "sites": ["InGa2"], "H_moves_Å": 1.58, "film's_change": {"furthest_move": "O by 0.41 Å"}, "hydrogen": [{"nearest_O_Å": 0.955, "next_O_Å": 2.07, "between_those_O_Å": 2.71, "nearest_O's_metals": "Ga at 1.93 Å (5 O), In at 2.10 Å (5 O)", "Bader_charge_e": 0.58}], "atoms_within_3.5_Å_of_the_moving_H_xyz": "H 0.00 0.00 0.00; O 0.17 0.68 0.65; O 1.49 -0.88 -1.13; Ga -0.03 -0.17 -2.15; O -1.49 1.09 -1.69; In -0.41 -0.13 2.49; O -1.23 -1.79 1.38; O -0.91 -1.81 -1.70; Ga 2.48 0.81 -0.92; Ga 0.19 2.55 1.13; O 1.23 1.32 -2.26; Ga -1.89 -2.40 -0.22; Ga 2.54 -1.74 0.08; Ga -3.00 0.41 -0.75; O 3.16 -0.07 0.69; O 2.03 2.25 1.41; O -2.98 1.27 0.93; O -0.61 2.00 2.70; O 1.58 -0.53 3.02", "imaginary_wavenumber_cm⁻¹": 624, "over_the_lowest_site_eV": {"r²SCAN": 1.37, "HSE06": 1.31, "DD-PBE0": 1.27, "HISS": 1.2, "HSE06, relaxed": 1.32}, "prefactor_from_r²SCAN's_lowest_site_THz": {"100 °C": 3.8, "200 °C": 4.7, "300 °C": 5.5, "400 °C": 6.3}, "share_of_the_network's_resistance_in_r²SCAN": {"100 °C": "3%", "400 °C": "6%"}, "sets_the_barrier_in": ["HSE06", "DD-PBE0", "HISS", "HSE06, relaxed"]}], "long-range_barrier_eV": {"r²SCAN": 1.34, "HSE06": 1.31, "DD-PBE0": 1.27, "HISS": 1.2, "HSE06, relaxed": 1.32}, "its_range_across_methods": {"eV": 0.15, "percent_of_their_mean": 11}, "that_barrier_plus_the_lowest_site's_formation_energy_eV": {"r²SCAN": 0.64, "HSE06": 0.85, "DD-PBE0": 1.31, "HISS": 1.14, "HSE06, relaxed": 0.87}, "level_(+1/−1)_between_the_lowest_forms,_with_H⁻_alone_at_−1,_from_the_conduction_edge_eV": {"r²SCAN": 0.6, "HSE06": 0.42, "DD-PBE0": -0.08, "HISS": 0.01, "HSE06, relaxed": 0.4}, "that_level_with_the_lower_of_H⁻_and_a_hydroxyl_beside_two_trapped_electrons_eV": {"r²SCAN": 0.36, "HSE06": 0.11, "DD-PBE0": -0.37, "HISS": -0.2, "HSE06, relaxed": 0.09}, "methods_agree_on_that_one's_sign": false, "diffusivity": {"100 °C": {"log10_of_D_in_cm²/s": {"r²SCAN": -19.1, "DD-PBE0": -18.7, "HISS": -18.2, "HSE06, relaxed": -19.1}, "range_in_decades": 0.9, "log10_of_D_at_the_edge": {"r²SCAN": -19.1, "DD-PBE0": -28.3, "HISS": -22.9, "HSE06, relaxed": -19.1}, "proton's_over_deuteron's_in_r²SCAN": 1.0}, "200 °C": {"log10_of_D_in_cm²/s": {"r²SCAN": -15.4, "HSE06": -15.3, "DD-PBE0": -15.1, "HISS": -14.9, "HSE06, relaxed": -15.4}, "range_in_decades": 0.6, "log10_of_D_at_the_edge": {"r²SCAN": -15.4, "HSE06": -15.3, "DD-PBE0": -22.6, "HISS": -18.5, "HSE06, relaxed": -15.4}, "proton's_over_deuteron's_in_r²SCAN": 1.0}, "300 °C": {"log10_of_D_in_cm²/s": {"HSE06": -12.9, "DD-PBE0": -12.8, "HISS": -12.7}, "range_in_decades": 0.4, "log10_of_D_at_the_edge": {"HSE06": -12.9}, "proton's_over_deuteron's_in_r²SCAN": 1.1}, "400 °C": {"log10_of_D_in_cm²/s": {"r²SCAN": -11.4, "HSE06": -11.2, "DD-PBE0": -11.1, "HISS": -11.1, "HSE06, relaxed": -11.3}, "range_in_decades": 0.3, "log10_of_D_at_the_edge": {"r²SCAN": -11.4, "HSE06": -11.2, "DD-PBE0": -16.3, "HISS": -13.5, "HSE06, relaxed": -11.3}, "proton's_over_deuteron's_in_r²SCAN": 1.1}}, "Arrhenius_fit_of_D": {"activation_energy_eV": {"r²SCAN": 1.28, "HSE06": 1.28, "DD-PBE0": 1.25, "HISS": 1.19, "HSE06, relaxed": 1.29}, "log10_of_D0_in_cm²/s": {"r²SCAN": -1.7, "HSE06": -1.7, "DD-PBE0": -1.8, "HISS": -2.2, "HSE06, relaxed": -1.6}}, "notes": ["The defect was undone at 41 minima of charge +1, and the film gained under 0.05 eV at each."], "run_times": ["rough r²SCAN relaxations of a search, in our DFT code, 29 runs (180 atoms): 46 to 584 s each on 4 vCPUs (AMD EPYC, Intel Xeon).", "rough r²SCAN searches for saddles, from guesses or nudged elastic bands, with their descents, in our DFT code, 269 runs (181 atoms): 111 to 3,547 s each on 4 vCPUs (AMD EPYC, Intel Xeon).", "rough r²SCAN searches for saddles, from guesses or nudged elastic bands, with their descents, in our DFT code, 17 runs (181 atoms): 70 to 700 s each on 8 vCPUs (AMD EPYC, Intel Xeon).", "rough r²SCAN relaxations of a search, in our DFT code, 18 runs (180 atoms): 24 to 96 s each on 8 vCPUs (AMD EPYC).", "r²SCAN relaxation and single point, in our DFT code, 5 runs (181 atoms): 399 to 922 s each on 8 vCPUs (Intel Xeon).", "single points in HSE06, DD-PBE0, HISS, with the search for lower states, in our DFT code, 21 runs (181 atoms): 39 to 66 s each on one H100.", "HSE06 relaxation and single point, in our DFT code, 5 runs (181 atoms): 24 to 28 s each on one H100.", "the whole cell's rough r²SCAN force constants, by finite differences, in our DFT code, 20 runs (181 atoms): 139 to 210 s each on one H100.", "r²SCAN saddle search and single point, in our DFT code, 16 runs (181 atoms): 213 to 1,268 s each on 8 vCPUs (AMD EPYC, Intel Xeon).", "HSE06 saddle search and single point, in our DFT code, 16 runs (181 atoms): 28 to 64 s each on one H100.", "the whole cell's rough r²SCAN force constants, by finite differences, in our DFT code (181 atoms): 12,387 s on 4 vCPUs (Intel Xeon).", "the molecule H₂ in each method, in our DFT code (2 atoms): 52 s on one H200."]}